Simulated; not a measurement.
{"formula": "Rb2Tm2NpSe6", "space_group": "C2/m", "property": "altermagnetism and spin splitting", "method": {"name": "r²SCAN+rVV10", "program": "our DFT code", "known_error": "Its classing of a given order agreed with a second analysis for all 137 antiferromagnets in our tests, so it is as sure as the calculated order and structure."}, "notes": ["The class leaves out the moments of the 4f electrons that are held in the core, and so holds only while those have no order of their own.", "The values leave out spin–orbit coupling.", "The remaining notes are on the crystal's structure and ground state.", "Tm is calculated as trivalent, with its 4f electrons held in the core, so their moment and levels are left out. Its PAW file is pslibrary's, regenerated with an added f projector that was set by agreement with VASP.", "Tm's empty 4f level may really lie below the conduction band, and narrow the gap.", "A partly filled 5f shell has several states in r²SCAN, and a calculation can end in one that is up to 0.1 eV per atom above the lowest, with another gap and another ranking of the magnetic orders.", "The moments on neptunium are the spins alone, without the orbital moment, which opposes the spin and is usually as large or larger. The real moments on neptunium, and their order, may be quite different, or they may vanish.", "r²SCAN puts the filled 5f levels of neptunium too high and the empty ones too low, so the real gap may be much wider than r²SCAN's.", "r²SCAN+rVV10 can choose the wrong magnetic order, or give one to a crystal that really has none."], "structure": {"cell": {"a": 7.09, "b": 12.297, "c": 8.397, "beta": 106.48}, "sites": [["Rb", "4g", 0, 0.1674, 0], ["Tm", "4h", 0, 0.3333, 0.5], ["Np", "2c", 0, 0, 0.5], ["Se", "4i", 0.2698, 0, 0.3076], ["Se", "8j", 0.2316, 0.1666, 0.6925]], "relaxed_in": "r²SCAN+rVV10", "starting_structure": "a calculated one from the Alexandria database"}, "values": {"is_altermagnet_without_4f_moments": false, "largest_spin_moment_within_a_sphere_without_4f_moments_μB": 3.05}, "ground_state": {"method": "r²SCAN+rVV10", "program": "our DFT code", "energy_above_hull_meV_per_atom": 8, "magnetic_order_without_4f_moments": "antiferromagnetic"}, "notes_on_the_results": {"notes": ["In the calculated order, spins are opposed in 2/3 of the Np–Np pairs at 7.10 Å and in none at 8.40 Å. The real crystal's pattern can be another.", "It isn't an altermagnet, since a translation takes one spin's atoms to the other's, which makes the two spins' bands the same at every k-point. None of the orders that were searched is one."]}}